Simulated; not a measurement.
{"formula": "La5Mg", "space_group": "P-62m", "property": "Bader charges", "method": {"name": "r²SCAN, with Bader's analysis of the density", "program": "our DFT code", "known_error": "In our tests on over 100 crystals, our DFT code's and VASP's mean charges of an element differed by 0.01 e in the median, and by about 0.3 e at most, in perchlorates, where our DFT code's match a calculation with all the electrons."}, "notes": ["Sites are numbered by element in the order of the structure's list, and are given only where an element's atoms differ by 0.05 e or more.", "A Bader charge is not an oxidation state: in a salt it's usually smaller, and in an alloy it also counts how the atoms share the space.", "Our own script averages the atoms' charges, and gives any maximum of the density on a bond between two like atoms of a non-metal or metalloid to those atoms.", "Electrons between the atoms, as in an electride, count as an atom's unless the density has a maximum there."], "values": {"mean_charges_e": {"La": 0.08, "Mg": -0.38}, "charges_of_unlike_sites_e": {"La1": 0.15, "La2": 0.02}, "mean_basin_volumes_Å3": {"La": 36.2, "Mg": 27.7}}, "structure": {"cell": {"a": 6.427, "c": 5.839}, "sites": [["La", "2c", "1/3", "2/3", 0], ["La", "3g", 0.3101, 0, 0.5], ["Mg", "1a", 0, 0, 0]], "relaxed_in": "r²SCAN", "starting_structure": "a calculated one from the Materials Project"}, "ground_state": {"method": "r²SCAN", "program": "our DFT code", "energy_above_hull_meV_per_atom": 46, "magnetic_order": "none"}, "notes_on_the_results": {"notes": ["The remaining notes are on the crystal's structure and ground state.", "Another structure of this formula, one from the Materials Project in space group R32, lies 26 meV per atom below the crystal."]}, "run_times": {"this_property": ["Our DFT code, r²SCAN single point with Bader charges (6 atoms, 576 k-points): 38 s on 4 vCPUs (Intel Xeon)."]}}